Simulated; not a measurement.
{"formula": "Cs3Sn2I9", "space_group": "P-3m1", "property": "relaxed structure and formation energy", "method": {"name": "r²SCAN+rVV10", "program": "dft"}, "notes": ["A learned potential took the relaxation's first steps, and DFT finished it. No distortion of lower symmetry was looked for, except any that an order of spins or orbitals brings, so the crystal may be unstable against one.", "The values with spin–orbit coupling rest on a further run, with no atom moved. All the others leave it out.", "The hull is built from a list of measured and predicted phases of these elements, in the same method. Most of those were relaxed by a learned potential and then loosely by DFT, which in a few left the potential's cell as it was.", "A label such as Cs1 counts that element's sites, in the structure's order.", "The formation energy is relative to bcc Cs, grey Sn and solid I₂.", "Our list of phases has no other structure of this formula, so none was compared."], "caution": "Some of these results are doubtful; see the notes after them.", "values": {"formation_energy_eV_per_atom": -1.073, "energy_above_hull_meV_per_atom": 4, "cohesive_energy_eV_per_atom": 2.67, "band_gap_eV": 0.0, "states_at_fermi_level_per_eV_per_atom": 0.06, "unenhanced_sommerfeld_coefficient_mJ_per_K2_per_mol_of_atoms": 0.14, "density_g_per_cm3": 4.8, "volume_Å3_per_atom": 43.9, "magnetic_order": "none", "formation_energy_with_spin_orbit_eV_per_atom": -1.063, "band_gap_with_spin_orbit_eV": 0.0, "states_at_fermi_level_with_spin_orbit_per_eV_per_atom": 0.06, "dimensions_of_bonding": 3, "is_polar": false, "nearest_neighbours_Å": {"Sn–I": 2.87, "Cs–I": 4.12}, "neighbours": {"Cs1": "12 I (6 at 4.16 and 6 at 4.19 Å) [CsI₁₂ cuboctahedron]", "Cs2": "12 I (3 at 4.12, 6 at 4.16 and 3 at 4.21 Å) [CsI₁₂ cuboctahedron]", "Sn": "6 I (3 at 2.87 and 3 at 3.06 Å) [SnI₆ octahedron, angles 86 to 94°]", "I1": "2 Sn at 3.06 Å (180° apart) and 4 Cs (2 at 4.16 and 2 at 4.21 Å)", "I2": "1 Sn at 2.87 Å and 4 Cs (1 at 4.12, 2 at 4.16 and 1 at 4.19 Å)"}, "lowest_mixture_of_other_formulas": [{"formula": "Cs2SnI6", "space_group": "Fm-3m", "share_of_atoms": 0.643, "formation_energy_eV_per_atom": -1.08, "structure_is_from": "the Materials Project"}, {"formula": "CsSnI3", "space_group": "Pnma", "share_of_atoms": 0.357, "formation_energy_eV_per_atom": -1.071, "structure_is_from": "the Materials Project"}], "energy_above_that_mixture_meV_per_atom": 4}, "structure": {"cell": {"a": 8.328, "c": 10.232}, "sites": [["Cs", "1a", 0, 0, 0], ["Cs", "2d", "1/3", "2/3", 0.3377], ["Sn", "2d", "1/3", "2/3", 0.8151], ["I", "3e", 0.5, 0, 0], ["I", "6i", 0.1657, 0.8343, 0.6641]], "relaxed_in": "r²SCAN+rVV10", "before_relaxation": {"source": "a calculated one from the Alexandria database", "space_group": "P-3m1", "cell": {"a": 8.573, "c": 10.532}, "sites": [["Cs", "1a", 0, 0, 0], ["Cs", "2d", "1/3", "2/3", 0.3411], ["Sn", "2d", "1/3", "2/3", 0.8191], ["I", "3e", 0.5, 0, 0], ["I", "6i", 0.1691, 0.8309, 0.6684]]}}, "notes_on_the_results": {"notes": ["The states at the Fermi level are averaged over about 0.1 eV. Its bands overlap so little that this average may be what gives it most of them, so they and the Sommerfeld coefficient are only rough.", "Through its 6 I, Sn shares corners with 3 Sn (Sn–I–Sn 180°). That count leaves out Cs.", "The relaxed crystal is itself among the listed phases, one from Alexandria.", "No moments survive from a start with parallel spins.", "It has no gap, as the valence and conduction bands overlap, by at least 0.11 eV.", "With spin–orbit coupling it has no gap, as the valence and conduction bands overlap by at least 0.08 eV. Without it there is none, as they overlap by at least 0.11 eV. The two overlaps come from different k-points, so a change in them needn't all be the coupling's.", "Its bands, in r²SCAN+rVV10, touch or overlap only slightly, and that functional can close a real gap."], "on_the_method": {"known_error": "On compounds with a large volume per atom in our tests, it missed measured formation enthalpies by 0.06 eV per atom and volumes by 1.7% on average. Its competing phases and elements may have used any of our builds. Put on one zero, their energies agreed within 0.13 meV per atom in nine of ten, but about one magnetic run in fifty ended in another state."}}, "run_times": {"relaxation_and_ground_state": ["The learned potential PET-MAD, first guess at the structure, which DFT may not use (14 atoms): 8 s on 4 vCPUs (AMD EPYC).", "r²SCAN+rVV10 single point, 3 runs (14 atoms, 18 k-points): from 13 s (light settings) to 34 s (spin-polarised) on 4 vCPUs (Intel Xeon), summing to 70 s.", "r²SCAN+rVV10 relaxation, 2 runs (14 atoms, 100 k-points): 12 s (2 steps) and 24 s (6 steps) on 16 vCPUs (Intel Xeon).", "r²SCAN+rVV10 single point with band energies, 2 runs (14 atoms, 36 k-points): 12 s (bands at 19 k-points) and 24 s (bands at 52 k-points) on 16 vCPUs (Intel Xeon).", "r²SCAN+rVV10 single point with density of states (14 atoms, 36 k-points, 288-point k-mesh for the density of states): 39 s on 16 vCPUs (Intel Xeon).", "r²SCAN+rVV10+SOC single point with density of states (14 atoms, 36 k-points, 288-point k-mesh for the density of states): 4.7 min on 16 vCPUs (Intel Xeon).", "r²SCAN+rVV10+SOC single point with band energies (14 atoms, 36 k-points, bands at 9 k-points): 30 s on 16 vCPUs (Intel Xeon).", "Together these used 2.0 vCPU-hours."]}}